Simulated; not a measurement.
{"formula": "Al2O3", "space_group": "R-3c", "property": "sound speeds, the Debye temperature, and rough estimates of the thermal conductivity", "method": {"name": "Christoffel's equation for sound, starting from the crystal as relaxed in vdW-DF3-opt2", "program": "VASP 6.6.1", "run_in": "vdW-DF3-opt2", "by_quantity": ["Debye temperature, longitudinal speed of sound, transverse speed of sound: vdW-DF3-opt2, from the elastic constants"], "in_general": "The elastic constants, from strained cells in the ground state's own method, give the speeds and the Debye temperature. Cahill's model gives the conductivity of a glass, and Slack's formula a rough one for the crystal, with no scattering calculated and the anharmonicity guessed from Poisson's ratio. In our test on 51 measured crystals, with r²SCAN's elastic constants, Slack's was typically off by a factor of 2.6, either way. The ground state's own program gives the stresses. Our own scripts fit the elastic constants to them, and apply the published formulas."}, "structure": {"cell": {"a": 4.787, "c": 13.042}, "sites": [["Al", "12c", 0, 0, 0.1477], ["O", "18e", 0.306, 0, 0.25]], "relaxed_in": "vdW-DF3-opt2", "starting_structure": "a measured one from the Crystallography Open Database"}, "values": {"longitudinal_sound_speed_of_a_polycrystal_in_km/s": 10.67, "shear_sound_speed_of_a_polycrystal_in_km/s": 6.27, "Debye_mean_of_the_sound_speeds_in_km/s": 6.94, "highest_sound_speed_in_any_direction_in_km/s": 11.04, "lowest_sound_speed_in_any_direction_in_km/s": 5.71, "acoustic_impedance_of_a_polycrystal_in_MRayl": 41.9, "Debye_temperature_from_the_elastic_constants_in_K": 1007, "least_lattice_thermal_conductivity_at_300_K_by_Cahill's_model_in_W/(m_K)": 1.78, "lattice_thermal_conductivity_at_300_K_by_Slack's_formula_in_W/(m_K)": 48.0}, "notes_on_the_results": {"notes": ["Sound, from the elastic constants by VASP's vdW-DF3-opt2: in a polycrystal 10.67 km/s lengthwise and 6.27 in shear, from a bulk modulus of 241 GPa, a shear modulus of 154 GPa and a density of 3.93 g/cm³. Its acoustic impedance is 41.9 MRayl.", "The three waves' speeds in km/s are 10.92, 6.60 and 5.71 along a; 10.91, 6.01 and 6.01 along c. Over all directions they range from 5.71 to 11.04.", "Debye temperature: 1007 K, from a mean speed of 6.94 km/s, which is over the single crystal's directions and weights the slowest waves most.", "Cahill's model gives 1.78 W/(m K) at 300 K for the conductivity that its lattice would have as a glass, which is roughly the least that it could have.", "Slack's formula gives 48 W/(m K) at 300 K, for 10 atoms in the primitive cell and a Grüneisen parameter of 1.44, which is only guessed from Poisson's ratio, 0.24. No scattering of phonons was calculated."]}, "run_times": {"this_calculation": ["The learned potential PET-OMat, finite-difference Hessian to precondition DFT's relaxation, 4 runs (10 atoms): 10 s each on 4 vCPUs (AMD EPYC), summing to 40 s.", "VASP, vdW-DF3-opt2 relaxation in a fixed cell for the elastic constants, 4 runs (10 atoms, 6×6×6 k-mesh, 2 steps): 77 to 92 s each on 16 vCPUs, summing to 5.7 min.", "Together these used 94 vCPU-minutes."]}}